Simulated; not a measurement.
{"formula": "CoMnTe6", "space_group": "R-3", "property": "magnetic ground state among collinear orders", "method": {"name": "r²SCAN", "program": "dft", "known_error": "On metals of V to Ni other than oxides and halides in our tests, it told rightly whether a magnet has a net moment or is an antiferromagnet in 82 of 96, made strong magnets' net moments 14% too large on average, and gave moments to 13 of 22 that have no magnetic order. Its competing phases and elements may have used any of our builds. Put on one zero, their energies agreed within 0.13 meV per atom in nine of ten, but about one magnetic run in fifty ended in another state."}, "notes": ["The moments are spins alone, and a site's is that within a sphere whose radius is about 0.4 of its atom's shortest bond.", "The values with spin–orbit coupling rest on a further run, with no atom moved and the spins started along c. All the others leave it out.", "Plain r²SCAN's moments in the antiferromagnetic metals that we tested were about right where the measured ones are large, but 1 to 2 μB too high where those are about 2 μB or less. Plain r²SCAN also gives moments, small or large, to many metals that have no magnetic order."], "caution": "Some of these results are doubtful; see the notes after them.", "values": {"magnetic_order": "antiferromagnetic", "kind_of_order_is_decided_in_this_method": true, "net_moment_μB_per_formula_unit": 0.0, "site_moments_μB": {"Mn": [4.12, -4.12], "Te": [0.05, -0.05]}, "with_spin_orbit": {"sizes_of_spin_moments_μB": {"Mn": 4.12}}, "without_it_on_the_same_k_points": {"sizes_of_spin_moments_μB": {"Mn": 4.12}}, "list_of_orders": [{"order": "the ground state's order (spins opposed in all of the Mn–Mn pairs at 6.50 Å)", "energy_meV_per_magnetic_atom": -31}, {"order": "parallel spins", "energy_meV_per_magnetic_atom": 0}, {"order": "spins opposed in 1/3 of the Mn–Mn pairs at 6.50 Å", "energy_meV_per_magnetic_atom": 36}, {"order": "spins opposed in 2/3 of the Mn–Mn pairs at 6.50 Å", "energy_meV_per_magnetic_atom": 41}]}, "structure": {"cell": {"a": 6.876, "c": 15.437}, "sites": [["Co", "3a", 0, 0, 0], ["Mn", "3b", 0, 0, 0.5], ["Te", "18f", 0.0412, 0.3337, 0.7537]], "relaxed_in": "r²SCAN", "starting_structure": "a calculated one from the Alexandria database"}, "ground_state": {"method": "r²SCAN", "program": "dft", "energy_above_hull_meV_per_atom": 143}, "notes_on_the_results": {"notes": ["By their coarse meshes of k-points, the list's energies can be several meV off.", "Spins are opposed in all of the Mn–Mn pairs at 6.50 Å and in none at 6.88 Å. The spins form alternating (001) layers, 5.1 Å apart. With its spins parallel, the net moment is 3.93 μB per formula unit, which counts the spin outside the spheres too.", "This is the lowest state found from 11 collinear starts. The list's distances and energies, per Mn, are from rougher runs with fewer k-points, on the structure relaxed from parallel spins. With the full k-points, and relaxed only where that promised a gain, this state lies 30 meV per Mn below parallel spins. Relaxing this order promised next to no gain, so its structure is the one to which the parallel start relaxed."]}}